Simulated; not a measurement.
{"formula": "CuNbO3", "space_group": "P-1", "property": "electric field gradients and quadrupole couplings", "method": {"name": "r²SCAN", "program": "dft", "known_error": "In our tests on 74 crystals, 83 quadrupole couplings of various elements lay typically 10% from the measured ones, and within 25% four times in five, though small ones can be far off."}, "notes": ["The gradients are for atoms at rest. Vzz is the tensor's principal value of largest size. A coupling is the size of eQVzz/h, for the isotope's tabulated quadrupole moment Q (Stone, IAEA, INDC(NDS)-0833, 2021). A site's number counts its element's sites in the structure's order.", "The remaining notes are on the crystal's structure and ground state.", "r²SCAN binds monovalent Cu in oxides too weakly against divalent Cu and the metal, by about 0.1 eV for each Cu atom in our test against measurement. So it makes Cu₂O unstable against CuO and Cu, though the real one is stable.", "r²SCAN puts Cu's and Ag's filled d levels too high, so such a compound's gap is typically 0.8 to 1.5 eV too narrow, and can close."], "caution": "The crystal's structure or ground state is in some doubt; see the notes after the results.", "structure": {"cell": {"a": 5.219, "b": 5.282, "c": 5.474, "alpha": 99.1, "beta": 104.48, "gamma": 116.24}, "sites": [["Cu", "2i", 0.2363, 0.2837, 0.0824], ["Nb", "2i", 0.1628, 0.8161, 0.4626], ["O", "2i", 0.0624, 0.4182, 0.3048], ["O", "2i", 0.2063, 0.1747, 0.7271], ["O", "2i", 0.4135, 0.0692, 0.2952]], "relaxed_in": "r²SCAN", "starting_structure": "a calculated one from the Alexandria database"}, "values": {"sites": {"Cu": {"Vzz_1e21_V_per_m2": 7.04, "asymmetry": 0.59, "Vzz_axis": "at 85° to its shortest bond (to O)", "isotope": "63Cu", "quadrupole_coupling_size_MHz": 37.4, "highest_NQR_line_MHz": 19.8}, "Nb": {"Vzz_1e21_V_per_m2": 7.72, "asymmetry": 0.49, "isotope": "93Nb", "quadrupole_coupling_size_MHz": 59.7, "highest_NQR_line_MHz": 9.76}, "O1": {"Vzz_1e21_V_per_m2": 3.63, "asymmetry": 0.16, "isotope": "17O", "quadrupole_coupling_size_MHz": 2.25, "highest_NQR_line_MHz": 0.671}, "O2": {"Vzz_1e21_V_per_m2": 4.06, "asymmetry": 0.19, "isotope": "17O", "quadrupole_coupling_size_MHz": 2.52, "highest_NQR_line_MHz": 0.749}, "O3": {"Vzz_1e21_V_per_m2": 2.54, "asymmetry": 0.54, "isotope": "17O", "quadrupole_coupling_size_MHz": 1.57, "highest_NQR_line_MHz": 0.448}}}, "ground_state": {"method": "r²SCAN", "program": "dft", "energy_above_hull_meV_per_atom": 82, "magnetic_order": "none"}, "notes_on_the_results": {"notes": ["By Löwdin's projections, Cu's d orbitals hold 9.68 electrons, and dxy + dx²−y² − (dxz + dyz)/2 − dz² is −0.11, with z along the axis of Vzz. These counts move charge from anions to cations, so they compare only between sites with like neighbours, and to about 0.03 electron. A positive imbalance makes Vzz more positive, but uneven p orbitals, which aren't counted, often outweigh it.", "The remaining notes are on the crystal's structure and ground state.", "Another structure of this formula, a measured one (COD 1530352) in space group C2/m, lies 49 meV per atom below the crystal."]}, "run_times": {"this_property": ["r²SCAN single point with electric field gradients (10 atoms, 7×7×7 k-mesh): 9 s on 16 vCPUs (AMD EPYC).", "r²SCAN single point (10 atoms, 7×7×7 k-mesh): 13 s on 16 vCPUs (AMD EPYC).", "Together these used 5.9 vCPU-minutes."]}}